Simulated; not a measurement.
{"formula": "BiGeTe3", "space_group": "P-31m", "property": "point defect", "of": {"defect": "Te vacancy"}, "method": {"name": "r²SCAN+rVV10 supercell at one k-point, searched from several starting structures in PBEsol, corrected for its size, and set against HSE06's band edges", "program": "VASP 6.6.1, with our DFT code for the band edges and the permittivity, and pydefect 0.10.1 for the correction", "known_error": "Seven anion vacancies' levels were 0.6 eV from measured ones on average; formation energies were 0.5 eV off for Schottky and Frenkel pairs, nearly all in halides, and a like calculation of neutral oxygen vacancies was 0.8 eV off."}, "notes": ["The remaining notes are on the crystal's structure and ground state.", "Without spin–orbit coupling, the gap in r²SCAN+rVV10 of a compound of Pb, Bi or Po can be far wider than the real one, as it is in PbTe and Bi₂Te₃.", "With spin–orbit coupling a gap in r²SCAN+rVV10 is usually too narrow, so it needn't be nearer the real one than the gap without."], "caution": "Some of these results are doubtful; see the notes after them.", "structure": {"cell": {"a": 7.359, "c": 7.258}, "sites": [["Bi", "2c", "1/3", "2/3", 0], ["Ge", "2e", 0, 0, 0.1661], ["Te", "6k", 0.3349, 0, 0.277]], "relaxed_in": "r²SCAN+rVV10", "starting_structure": "a calculated one, made by putting other elements into a structure from the Materials Project or the Crystallography Open Database and relaxing it with the learned potential PET-OMat"}, "values": {"host_band_gap_eV": 0.75, "stable_charges": [0, -2], "further_charges_may_be_stable": true, "transition_levels": [{"charges": "0/-2", "above_valence_band_eV": 0.61, "below_conduction_band_eV": 0.14}], "formation_energy_with_fermi_level_at_valence_band_top_eV": {"0": 1.1, "-2": 2.31}, "formation_energy_with_fermi_level_in_mid_gap_eV": 1.1, "growth_for_these_energies": {"favours_the_defect": "most", "chemical_potentials_from_elements_at_0_K_eV": {"Te": -0.18}, "in_equilibrium_with": ["elemental Ge", "solid Bi₂Te₃ from the Materials Project"]}, "opposite_growth": {"chemical_potentials_from_elements_at_0_K_eV": {"Te": 0.0}, "in_equilibrium_with": ["elemental Te"], "adds_to_formation_energy_eV": 0.18}}, "ground_state": {"method": "r²SCAN+rVV10", "program": "our DFT code", "energy_above_hull_meV_per_atom": 0, "magnetic_order": "none"}, "notes_on_the_results": {"notes": ["Charges from +2 to −2 were calculated, in a supercell of 50 atoms whose images lie 10.3 Å apart. There, at one mean-value k-point, away from Γ, VASP relaxed 14 defect structures with PBEsol, and then, with r²SCAN+rVV10, the best at each charge that the defect held. A relaxation stops, often at its first step in the second functional, once it is predicted to gain under 4 meV more in the first or 8 meV in the second, and that gain is counted. One that runs out of steps may have up to 50 meV left. The size correction (after Kumagai and Oba) uses a static permittivity of 11 to 36 by axis, from our DFT code's perturbation theory with r²SCAN. That functional gives this crystal a direct gap of only 0.54 eV, so the permittivity is a rough one, from a coarse k-mesh that avoids the points of high symmetry.", "Aligned by the mean electrostatic potential, HSE06's valence-band top lies 0.13 eV below r²SCAN+rVV10's, and its conduction-band bottom 0.13 eV above r²SCAN+rVV10's, whose gap is 0.49 eV with the supercell's settings. Spin–orbit coupling is left out, and may narrow that gap by up to about 1 eV. Unless it is said below, a deep level stays put while those edges move, so its depth changes by that edge's shift.", "The level (0/−2) is where those two charges cross, but the charge −1 may be stable between them, since its hole might trap itself in so polar a crystal, and no distortion that would trap it was calculated. The charge of 0 may not be stable at all, since the state at a charge of −1 may lie lower.", "At a charge of 0, its nearest Ge (at first 2.59 Å away) moves about 0.55 Å inwards. At a charge of −2, its nearest Ge (at first 2.59 Å away) moves about 0.5 Å inwards, and two Bi have formed a bond of 3.35 Å.", "These further numbers aren't settled. A state at a charge of −1 isn't counted, since a carrier might trap itself more deeply. If it is counted, then by r²SCAN+rVV10's own states, at 0, −1 and −2, the metastable (−1/−2) lies 0.21 eV below the conduction-band bottom."]}, "run_times": {"this_property": ["Our DFT code, r²SCAN single point, 2 runs (10 atoms): 6 s (36 k-points) and 9 s (5×5×5 k-mesh) on 4 vCPUs (AMD EPYC).", "Our DFT code, r²SCAN single point with band energies (10 atoms, 81 k-points, bands at 66 k-points): 9 s on 16 vCPUs (AMD EPYC).", "Our DFT code, r²SCAN single point with band energies, 2 runs (10 atoms, 81 k-points): 10 s (bands at 22 k-points) and 10 s (bands at 21 k-points) on 4 vCPUs (AMD EPYC).", "Our DFT code, HSE06 single point with band energies (10 atoms, 4×4×4 k-mesh, bands at 1 k-point): 49 s on 16 vCPUs (AMD EPYC).", "Our DFT code, r²SCAN single point with band energies (10 atoms, 4×4×4 k-mesh, bands at 4 k-points): 7 s on 4 vCPUs (Intel Xeon Platinum 8488C).", "Our DFT code, r²SCAN DFPT permittivity and Born charges with their ground state (10 atoms, 3×3×3 k-mesh): 6.8 min on 4 vCPUs (Intel Xeon 6975P-C).", "Our DFT code, r²SCAN DFPT Γ-point phonons with their ground state (10 atoms, 3×3×3 k-mesh): 20 min on 4 vCPUs (AMD EPYC 9R45).", "pydefect, finite-size charge corrections, 13 runs: 2 to 3 s each on 4 vCPUs, summing to 35 s.", "Its runs, timed or not, include those on the perfect crystal, and any on an element, but not those behind its hull of competing phases."]}}